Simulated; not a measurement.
{"formula": "ZnNiF5", "space_group": "P2_1/c", "property": "band gap", "method": {"name": "HSE06, without phonons or spin–orbit coupling", "program": "dft", "known_error": "In our tests on 44 magnetic insulators of 3d metals, HSE06 missed the measured gap, mostly an edge of absorption, by 0.7 eV on average, and was usually too wide."}, "notes": ["Whether the gap is direct is judged in the zone of the magnetic cell, which is twice as large as the crystal's primitive cell and folds its bands.", "Excitations within a partly filled d shell can absorb light far below this gap.", "The remaining notes are on the crystal's structure and ground state.", "r²SCAN+U can choose the wrong magnetic order, or give one to a crystal that really has none."], "values": {"band_gap_eV": 3.18, "gap_type": "indirect, but nearly direct", "least_direct_gap_eV": 3.2, "sizes_of_the_largest_moments_within_atomic_spheres_μB": {"Ni": 0.87}}, "structure": {"cell": {"a": 4.878, "b": 9.35, "c": 7.449, "beta": 110.9}, "sites": [["Zn", "4e", 0.0341, 0.0141, 0.2407], ["Ni", "4e", 0.3832, 0.2428, 0.6235], ["F", "4e", 0.0663, 0.1252, 0.593], ["F", "4e", 0.1439, 0.1099, 1.007], ["F", "4e", 0.2981, 0.6452, 0.3438], ["F", "4e", 0.3402, 0.1701, 0.3615], ["F", "4e", 0.3885, 0.5986, 0.757]], "relaxed_in": "r²SCAN+U (U = 2.4 eV on Ni)", "starting_structure": "a calculated one from the Materials Project"}, "ground_state": {"method": "r²SCAN+U", "program": "dft", "energy_above_hull_meV_per_atom": 33, "band_gap_eV": 1.32, "magnetic_order": "antiferromagnetic"}, "run_times": {"this_property": ["HSE06 single point with band energies (56 atoms, 12 k-points, bands at 7 k-points, spin-polarised): 61 s on 32 vCPUs (AMD EPYC)."]}}